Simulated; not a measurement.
{"formula": "SrCu3Ti4O12", "space_group": "Im-3", "property": "magnetocrystalline anisotropy and orbital moments", "method": {"name": "r²SCAN with spin–orbit coupling, by second variation with a local stand-in for r²SCAN's exchange–correlation kernel in the spins' response", "program": "dft", "known_error": "Our tests hardly cover such a crystal, and so don't give its error."}, "notes": ["In the calculated order, spins are opposed in all of the Cu–Cu pairs at 3.72 Å and in none at 5.26 Å. The real crystal's pattern can be another.", "The crystal and its order are cubic, so to second order in the coupling no direction is favoured. The fourth-order constant that is left isn't calculated.", "Orbital moments are means over a site's atoms, within atomic spheres, in second variation, and positive where parallel to the atom's spin.", "The finest k-mesh has 27 points, with 222 empty bands and a smearing of 0.05 eV.", "The remaining notes are on the crystal's structure and ground state.", "In our tests on ten oxides and oxychlorides of divalent Cu, the gap in r²SCAN with a U missed measured ones by 0.4 eV on average, and was from 1.0 too narrow to 0.4 too wide.", "r²SCAN+U can choose the wrong magnetic order, or give one to a crystal that really has none."], "caution": "Some of these results are doubtful; see the notes after them.", "values": {"anisotropy_constant_MJ_per_m3": null, "orbital_moments_μB": {"spins along a": {"Cu": 0.044}}}, "structure": {"cell": {"a": 7.437}, "sites": [["Sr", "2a", 0, 0, 0], ["Cu", "6b", 0, 0.5, 0.5], ["Ti", "8c", 0.25, 0.25, 0.25], ["O", "24g", 0, 0.1805, 0.3049]], "relaxed_in": "r²SCAN+U (U = 3 eV on Cu and 1.4 eV on Ti)", "starting_structure": "a calculated one from the Materials Project"}, "ground_state": {"method": "r²SCAN+U", "program": "dft", "energy_above_hull_meV_per_atom": 10, "magnetic_order": "antiferromagnetic"}, "notes_on_the_results": {"notes": ["These values may be far off, even in sign, since it is an insulator whose Cu has 5 of one spin's d orbitals, and 4 of the other's, over 80% full.", "Spin–orbit coupling is added to the collinear state by second variation. In r²SCAN the spin moments within atomic spheres are Cu ±0.65, O ±0.07 μB. This calculation leaves out the U, so its moments and gap differ from the ground state's. Without spin–orbit coupling, and on a rough k-mesh, the gap is about 1.4 eV."]}, "run_times": {"this_property": ["r²SCAN single point with force-theorem magnetic anisotropy (40 atoms, 3×3×3 k-mesh, spin-polarised): 36 s on 16 vCPUs (AMD EPYC)."]}}